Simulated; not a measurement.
{"formula": "ErAu3Al7", "space_group": "R-3c", "property": "phonon spectrum", "method": {"name": "harmonic phonons by finite displacements in r²SCAN", "program": "Our DFT code for the forces and phonopy 4.13 for the interpolation, with our own scripts for the force constants and sums", "known_error": "In our tests on crystals that r²SCAN makes metals without moments, the entropy at 298 K was typically 2% from the measured one and at worst 13% too low (13 crystals), the highest optical frequency at Γ, without any longitudinal shift, typically 4% and at worst 14% (14), and the zone's boundary wasn't tested."}, "notes": ["The force constants are from frozen waves at 4 distinct wavevectors, on a superlattice that is at least 16 Å across.", "The electrons are smeared by 0.15 eV, which weakens any anomaly that comes from the Fermi surface.", "The sums over the modes are given whether or not the crystal survives to each temperature, and leave out anharmonicity, thermal expansion and the electrons' part.", "The sums also lack the part of the 4f electrons that are held in the core.", "The k-points can move a metal's low modes far: in our tests a denser mesh raised one by half in one metal, and made a large imaginary one real in another.", "An instability that the Fermi surface causes between the calculated wavevectors could be missed, as could a weak one to a uniform strain.", "The Debye temperature is that of a Debye spectrum with the same mean frequency, and can lie far from the usual one, which rests on the sound waves.", "The dispersion's lines are in the reciprocal axes of the conventional cell, and run from Γ up to the wave that doubles the primitive cell. A point with * is interpolated, which is least sure for the lowest branches, and can make a real mode imaginary.", "Wavevectors q are in the reciprocal axes of the conventional cell.", "Our tests of these vibrations against measurement had no crystal with a partly filled 4f shell in the core.", "The values leave out spin–orbit coupling.", "The remaining notes are on the crystal's structure and ground state.", "Er is calculated as trivalent, with its 4f electrons held in the core, so their moment and levels are left out. Its PAW file is pslibrary's, regenerated with an added f projector that was set by agreement with VASP.", "The ground state's values with spin–orbit coupling are our DFT code's without it, plus the changes that VASP finds in r²SCAN, since our DFT code can't add it with our PAW files that hold 4f electrons in the core."], "values": {"has_imaginary_modes": false, "highest_frequency_cm-1": 373, "optical_frequencies_at_gamma_cm-1": [75, 75, 80, 87, 87, 91, 91, 91, 93, 95, 95, 96, 97, 97, 99, 100, 100, 106, 112, 112, 132, 135, 135, 148, 148, 173, 177, 183, 183, 192, 192, 232, 234, 240, 247, 247, 247, 247, 264, 273, 273, 276, 276, 278, 278, 285, 292, 295, 295, 297, 297, 309, 318, 318, 327, 330, 330, 331, 345, 348, 348, 371, 371], "frequencies_at_zone_boundary_cm-1": {"q = (0, 0, 3/2)": [63, 63, 63, 63, 78, 78, 87, 87, 87, 87, 92, 92, 96, 96, 96, 96, 104, 104, 104, 104, 104, 104, 112, 112, 148, 148, 148, 148, 185, 185, 185, 185, 201, 201, 224, 224, 244, 244, 244, 244, 254, 254, 270, 270, 271, 271, 271, 271, 297, 297, 297, 297, 303, 303, 311, 311, 313, 313, 313, 313, 347, 347, 368, 368, 368, 368], "q = (1/2, 0, 1/2)": [64, 64, 66, 66, 76, 76, 82, 82, 89, 89, 90, 90, 91, 91, 93, 93, 95, 95, 98, 98, 110, 110, 118, 118, 142, 142, 159, 159, 161, 161, 190, 190, 194, 194, 230, 230, 243, 243, 245, 245, 250, 250, 273, 273, 280, 280, 282, 282, 287, 287, 292, 292, 300, 300, 311, 311, 315, 315, 320, 320, 343, 343, 366, 366, 368, 368], "q = (0, 1/2, 1)": [65, 66, 67, 71, 78, 79, 83, 83, 85, 87, 87, 89, 92, 95, 96, 96, 96, 98, 101, 102, 106, 113, 119, 119, 145, 145, 149, 156, 167, 176, 185, 190, 197, 199, 226, 229, 243, 244, 244, 246, 247, 261, 266, 269, 274, 278, 279, 288, 288, 289, 290, 297, 298, 301, 308, 310, 312, 315, 318, 321, 341, 357, 358, 364, 369, 373]}, "dispersion_cm-1": {"(ζ, 0, 0)": {"ζ = 0": [0, 0, 0, 75, 75, 80, 87, 87, 91, 91, 91, 93, 95, 95, 96, 97, 97, 99, 100, 100, 107, 112, 112, 132, 135, 135, 148, 148, 173, 177, 183, 183, 192, 192, 232, 234, 240, 247, 247, 247, 247, 264, 273, 273, 276, 276, 278, 278, 285, 292, 295, 295, 297, 297, 309, 318, 318, 327, 330, 330, 331, 345, 348, 348, 371, 371], "ζ = 3/4*": [54, 56, 74, 74, 77, 77, 84, 84, 87, 88, 88, 90, 91, 94, 95, 97, 97, 97, 100, 101, 107, 111, 113, 122, 140, 147, 151, 151, 176, 177, 185, 192, 195, 197, 226, 230, 243, 244, 244, 246, 247, 259, 268, 270, 273, 275, 278, 281, 289, 292, 294, 298, 300, 302, 309, 311, 313, 316, 317, 318, 345, 348, 362, 365, 370, 370], "ζ = 3/2": [65, 66, 67, 71, 78, 79, 83, 83, 85, 87, 87, 89, 92, 95, 96, 96, 96, 98, 101, 102, 106, 113, 119, 119, 145, 145, 149, 156, 167, 176, 185, 190, 197, 199, 226, 229, 243, 244, 244, 246, 247, 261, 266, 269, 274, 278, 279, 288, 288, 289, 290, 297, 298, 301, 308, 310, 312, 315, 318, 321, 341, 357, 358, 364, 369, 373]}, "(ζ, ζ, 0)": {"ζ = 0": [0, 0, 0, 75, 75, 80, 87, 87, 91, 91, 91, 93, 95, 95, 96, 97, 97, 99, 100, 100, 107, 112, 112, 132, 135, 135, 148, 148, 173, 177, 183, 183, 192, 192, 232, 234, 240, 247, 247, 247, 247, 264, 273, 273, 276, 276, 278, 278, 285, 292, 295, 295, 297, 297, 309, 318, 318, 327, 330, 330, 331, 345, 348, 348, 371, 371], "ζ = 1/3*": [65, 69, 69, 72, 74, 75, 79, 84, 85, 88, 89, 90, 91, 91, 93, 95, 98, 98, 99, 99, 112, 113, 117, 118, 143, 146, 156, 158, 161, 164, 190, 191, 194, 198, 228, 229, 243, 243, 244, 247, 249, 254, 269, 270, 276, 279, 282, 286, 288, 290, 293, 294, 296, 301, 309, 311, 312, 317, 317, 321, 344, 348, 362, 364, 370, 371], "ζ = 1/2": [65, 66, 67, 71, 78, 79, 83, 83, 85, 87, 87, 89, 92, 95, 96, 96, 96, 98, 101, 102, 106, 113, 119, 119, 145, 145, 149, 156, 167, 176, 185, 190, 197, 199, 226, 229, 243, 244, 244, 246, 247, 261, 266, 269, 274, 278, 279, 288, 288, 289, 290, 297, 298, 301, 308, 310, 312, 315, 318, 321, 341, 357, 358, 364, 369, 373]}, "(0, 0, ζ)": {"ζ = 0": [0, 0, 0, 75, 75, 80, 87, 87, 91, 91, 91, 93, 95, 95, 96, 97, 97, 99, 100, 100, 107, 112, 112, 132, 135, 135, 148, 148, 173, 177, 183, 183, 192, 192, 232, 234, 240, 247, 247, 247, 247, 264, 273, 273, 276, 276, 278, 278, 285, 292, 295, 295, 297, 297, 309, 318, 318, 327, 330, 330, 331, 345, 348, 348, 371, 371], "ζ = 3/4*": [36, 36, 59, 74, 74, 78, 86, 88, 88, 88, 88, 92, 95, 95, 97, 97, 98, 100, 100, 102, 107, 109, 109, 128, 139, 139, 150, 150, 184, 184, 184, 188, 189, 189, 228, 235, 239, 244, 244, 247, 247, 266, 268, 268, 276, 276, 277, 278, 286, 286, 298, 298, 301, 301, 310, 314, 314, 316, 322, 322, 342, 346, 358, 358, 371, 371], "ζ = 3/2": [63, 63, 63, 63, 78, 78, 87, 87, 87, 87, 92, 92, 96, 96, 96, 96, 104, 104, 104, 104, 104, 104, 112, 112, 148, 148, 148, 148, 185, 185, 185, 185, 201, 201, 224, 224, 244, 244, 244, 244, 254, 254, 270, 270, 271, 271, 271, 271, 297, 297, 297, 297, 303, 303, 311, 311, 313, 313, 313, 313, 347, 347, 368, 368, 368, 368]}}, "density_of_states": {"bin_width_cm-1": 20, "percent_of_modes": [0, 0, 1, 8, 20, 7, 1, 6, 3, 6, 0, 3, 8, 7, 10, 9, 2, 4, 5]}, "mean_frequency_cm-1": 201, "mean_frequency_by_element_cm-1": {"Er": 92, "Au": 103, "Al": 258}, "debye_temperature_of_the_mean_frequency_K": 385, "widest_gap_cm-1": 21, "branch_groups": [{"branches": 34, "range_cm-1": [0, 202], "kinetic_energy_percent": {"Au": 50, "Al": 32, "Er": 17}}, {"branches": 32, "range_cm-1": [223, 373], "kinetic_energy_percent": {"Al": 97}}], "zero_point_energy_meV_per_atom": 37.4, "vibrational_free_energy_meV_per_atom": {"50 K": 37, "100 K": 34, "200 K": 17, "298 K": -10, "600 K": -134, "1000 K": -358}, "vibrational_entropy_J_per_K_mol_atoms": {"50 K": 3.1, "100 K": 9.9, "200 K": 21.9, "298 K": 30.6, "600 K": 47.1, "1000 K": 59.7}, "isochoric_heat_capacity_J_per_K_mol_atoms": {"50 K": 6.3, "100 K": 13.6, "200 K": 20.5, "298 K": 22.7, "600 K": 24.4, "1000 K": 24.7}, "isochoric_specific_heat_at_298_K_J_per_g_K": 0.264, "mean_on_site_force_constant_N_per_m": {"Er": 90, "Au": 154, "Al": 114}, "rms_displacement_along_one_axis_at_298_K_Å": {"Er": 0.077, "Au": 0.071, "Al": 0.084}, "rms_displacement_along_one_axis_at_0_K_Å": {"Er": 0.034, "Au": 0.031, "Al": 0.052}, "rms_displacement_by_axis_at_298_K_Å": {"Er": {"c": 0.075, "perpendicular to c": 0.078}, "Au": {"c": 0.068, "perpendicular to c": 0.073}, "Al": {"c": 0.08, "perpendicular to c": 0.086}}}, "structure": {"cell": {"a": 8.032, "c": 20.919}, "sites": [["Er", "6b", 0, 0, 0], ["Au", "18e", 0.3258, 0, 0.25], ["Al", "6a", 0, 0, 0.25], ["Al", "36f", 0.0101, 0.2053, 0.1371]], "relaxed_in": "r²SCAN", "starting_structure": "a measured one from the Crystallography Open Database"}, "ground_state": {"method": "r²SCAN", "program": "our DFT code", "energy_above_hull_meV_per_atom": 0, "magnetic_order_without_4f_moments": "none"}, "notes_on_the_results": {"notes": ["The zone's boundary is listed only where a wave doubles the cell. The softest mode there has 73% of its kinetic energy on Au, 14% on Er and 13% on Al, and moves the atoms mostly perpendicular to c. Au moves furthest."]}, "run_times": {"this_property": ["Our DFT code, r²SCAN single point, 57 runs: from 8 s (22 atoms, 6×6×6 k-mesh) to 7.1 min (44 atoms, 108 k-points) on 16 vCPUs, summing to 3.0 h.", "phonopy, phonon spectrum and thermal properties from given force constants (22 atoms): 1 s on 4 vCPUs (AMD EPYC).", "phonopy, phonon density of states from given force constants (22 atoms): 1 s on 4 vCPUs (AMD EPYC).", "phonopy, phonon dispersion from given force constants (22 atoms): 1 s on 4 vCPUs (AMD EPYC).", "Together these used 48 vCPU-hours."]}}